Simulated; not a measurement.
{"formula": "NdCuO2", "space_group": "R-3m", "property": "elastic stiffness", "method": {"name": "r²SCAN, from the stresses under strains of about 1% with the atoms relaxed, at 0 K", "program": "our DFT code", "known_error": "In our tests of r²SCAN on semiconductors and insulators without moments, the bulk modulus was typically 6% from the measured one (167 crystals), and the shear modulus 4%, mostly too high (57)."}, "notes": ["The constants are the independent ones, in Voigt's notation, with x along a and y in the plane of a and b.", "The first three moduli are a polycrystal's, as Hill's means of Reuss's and Voigt's bounds, and they give the sound speeds and the Debye temperature. The hydrostatic bulk modulus is a single crystal's, in the limit of zero pressure. The minimum conductivity is Cahill's estimate of what vibrations alone would carry in the same solid fully disordered, at high temperature, and isn't the crystal's.", "An elastically stable crystal can still have unstable vibrations.", "With 4f held in the core, any softening from those electrons' order or their response to a strain is left out. In our tests on 19 such crystals of trivalent lanthanides, eight of them elements, the bulk modulus was typically 4% from the measured one.", "The remaining notes are on the crystal's structure and ground state.", "Nd is calculated as trivalent, with its 4f electrons held in the core, so their moment and levels are left out. Its PAW file is pslibrary's, regenerated with an added f projector that was set by agreement with VASP.", "r²SCAN binds monovalent Cu in oxides too weakly against divalent Cu and the metal, by about 0.1 eV for each Cu atom in our test against measurement. So it makes Cu₂O unstable against CuO and Cu, though the real one is stable.", "r²SCAN puts Cu's and Ag's filled d levels too high, so such a compound's gap is typically 0.8 to 1.5 eV too narrow, and can close."], "caution": "Some of these results are doubtful; see the notes after them.", "structure": {"cell": {"a": 3.746, "c": 17.009}, "sites": [["Nd", "3a", 0, 0, 0], ["Cu", "3b", 0, 0, 0.5], ["O", "6c", 0, 0, 0.3943]], "relaxed_in": "r²SCAN", "starting_structure": "a measured one from the Crystallography Open Database"}, "values": {"bulk_modulus_GPa": 117, "shear_modulus_GPa": 28.7, "young_modulus_GPa": 79.6, "poisson_ratio": 0.39, "elastically_stable": true, "elastic_constants_GPa": {"C11": 174, "C12": 69.0, "C13": 87.8, "C33": 234, "C44": 10.6, "C14": -2.1}, "density_g_per_cm3": 5.78, "hydrostatic_bulk_modulus_GPa": 115, "bulk_modulus_bounds_GPa": [115, 119], "shear_modulus_bounds_GPa": [20.3, 37.1], "universal_anisotropy_index": 4.2, "bulk_over_shear_modulus": 4.08, "young_moduli_along_x_y_z_GPa": [131, 131, 170], "linear_compressibilities_along_x_y_z_per_TPa": [3.53, 3.53, 1.62], "longitudinal_sound_speed_km_per_s": 5.18, "transverse_sound_speed_km_per_s": 2.23, "mean_sound_speed_km_per_s": 2.52, "debye_temperature_K": 290, "minimum_lattice_thermal_conductivity_W_per_m_K": 0.8}, "ground_state": {"method": "r²SCAN", "program": "our DFT code", "energy_above_hull_meV_per_atom": 38, "magnetic_order_without_4f_moments": "none"}, "notes_on_the_results": {"notes": ["The crystal is so anisotropic that its polycrystal's shear modulus, and what follows from that, is only a rough guide."]}, "run_times": {"this_property": ["Our DFT code, r²SCAN relaxation in a fixed cell for the elastic constants, 5 runs (4 atoms, 256 k-points): from 7 s (1 step) to 20 s (3 steps) on 4 vCPUs (AMD EPYC), summing to 68 s."]}}